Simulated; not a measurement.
{"formula": "BaPd3S4", "space_group": "Pm-3n", "property": "band gap", "method": {"name": "HSE06, without phonons or spin–orbit coupling", "program": "dft", "known_error": "In our tests HSE06 closed several narrow gaps, of up to 0.3 eV, and an optical one of 0.75 eV. A zero can also be false where the real crystal has a lower symmetry."}, "notes": ["The calculation keeps the crystal's symmetry, so it could miss a gap that needs orbitals or charges to order, or atoms to pair."], "structure": {"cell": {"a": 6.86}, "sites": [["Ba", "2a", 0, 0, 0], ["Pd", "6c", 0.25, 0, 0.5], ["S", "8e", 0.25, 0.25, 0.25]], "relaxed_in": "r²SCAN", "starting_structure": "a guess, made by putting other elements into a known structure and scaling its cell"}, "values": {"band_gap_eV": 0.0}, "ground_state": {"method": "r²SCAN", "program": "dft", "energy_above_hull_meV_per_atom": 119, "band_gap_eV": 0.0, "magnetic_order": "none"}, "notes_on_the_results": {"notes": ["The valence and conduction bands overlap, by at least 0.38 eV."]}, "run_times": {"this_property": ["HSE06 single point with band energies (16 atoms, 54 k-points, bands at 4 k-points): 18 s on 16 vCPUs (AMD EPYC).", "HSE06 single point (16 atoms, 54 k-points): 28 s on 16 vCPUs (Intel Xeon).", "Together these used 12 vCPU-minutes."]}}